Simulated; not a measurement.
{"formula": "TlCdIBr2", "space_group": "P2_1/m", "property": "spin–orbit splittings at the band edges", "method": {"name": "r²SCAN with spin–orbit coupling", "program": "dft", "known_error": "In our tests on 11 semiconductors with no atom heavier than tellurium, r²SCAN's split-off energies were typically 5% under the measured ones (in Carrier and Wei, arXiv:cond-mat/0403409), while its gaps are usually too narrow, and its spin splittings have had only one test against measurement (Sakano et al., arXiv:1205.3005)."}, "notes": ["The bands, and so the gap, were made self-consistent with spin–orbit coupling, with no atom moved.", "The crystal has an inversion, which with time reversal keeps every level twofold, so no band's spins are split.", "Coordinates of k are in the reciprocal axes of the conventional cell.", "The remaining notes are on the crystal's structure and ground state.", "Without spin–orbit coupling, the gap in r²SCAN+rVV10 of a halide of Tl or Pb is typically about 10% too narrow.", "With spin–orbit coupling a gap in r²SCAN+rVV10 is usually too narrow, so it needn't be nearer the real one than the gap without."], "caution": "The crystal's structure or ground state is in some doubt; see the notes after the results.", "values": {"r²SCAN_gap_without_the_coupling_eV": 2.99, "r²SCAN_gap_with_the_coupling_eV": 2.67, "valence_top_at": "zone-boundary point k = (0.5, 0, 0.5)", "conduction_bottom_at": "zone-boundary point k = (0.5, 0, 0.5)", "valence_spin_splitting_meV": 0, "valence_spin_splitting_coefficient_α_eV_Å": 0, "conduction_spin_splitting_meV": 0, "conduction_spin_splitting_coefficient_α_eV_Å": 0}, "structure": {"cell": {"a": 8.047, "b": 5.845, "c": 7.452, "beta": 81.6}, "sites": [["Tl", "2e", 0.1131, 0.25, 0.3085], ["Cd", "2e", 0.4517, 0.25, 0.8105], ["I", "2e", 0.1122, 0.25, 0.8067], ["Br", "2e", 0.5279, 0.25, 0.1478], ["Br", "2e", 0.7148, 0.25, 0.57]], "relaxed_in": "r²SCAN+rVV10", "starting_structure": "a calculated one from the Alexandria database"}, "ground_state": {"method": "r²SCAN+rVV10", "program": "dft", "energy_above_hull_meV_per_atom": 58, "magnetic_order": "none"}, "notes_on_the_results": {"notes": ["Without the coupling, neither edge is a threefold level that lies clear of the other bands, so no split-off energy is given.", "The remaining notes are on the crystal's structure and ground state.", "The crystal's relaxation moved far from the starting structure.", "The crystal's strongest bonds, judged by their lengths, formed layers before its relaxation, and now form a three-dimensional network."]}, "run_times": {"this_property": ["r²SCAN single point, 2 runs (10 atoms): 9 s (24 k-points) and 25 s (120 k-points) on 4 vCPUs (Intel Xeon).", "r²SCAN single point with band energies (10 atoms, 24 k-points, bands at 85 k-points): 15 s on 16 vCPUs (Intel Xeon).", "r²SCAN single point with band energies, 2 runs (10 atoms, 24 k-points): 15 s (bands at 10 k-points) and 24 s (bands at 30 k-points) on 4 vCPUs (Intel Xeon).", "r²SCAN+SOC single point with band energies (10 atoms, 24 k-points, with a search for the band edges over many further k-points): 18 s on 16 vCPUs (Intel Xeon).", "Together these used 14 vCPU-minutes."]}}